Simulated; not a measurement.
{"formula": "Ca3HgI8", "space_group": "R-3m", "property": "Bader charges", "method": {"name": "r²SCAN+rVV10, with Bader's analysis of the density", "program": "our DFT code", "known_error": "In our tests on over 100 crystals, our DFT code's and VASP's mean charges of an element differed by 0.01 e in the median, and by about 0.3 e at most, in perchlorates, where our DFT code's match a calculation with all the electrons."}, "notes": ["Sites are numbered by element in the order of the structure's list, and are given only where an element's atoms differ by 0.05 e or more.", "A Bader charge is not an oxidation state: in a salt it's usually smaller, and in an alloy it also counts how the atoms share the space.", "Our own script averages the atoms' charges, and gives any maximum of the density on a bond between two like atoms of a non-metal or metalloid to those atoms.", "The values leave out spin–orbit coupling.", "The remaining notes are on the crystal's structure and ground state.", "The gap of a halide in r²SCAN+rVV10 is typically 25 to 35% too narrow, by our tests.", "With spin–orbit coupling a gap in r²SCAN+rVV10 is usually too narrow, so it needn't be nearer the real one than the gap without."], "values": {"mean_charges_e": {"Ca": 1.52, "Hg": 0.55, "I": -0.64}, "charges_of_unlike_sites_e": {"I1": -0.75, "I2": -0.6}, "mean_basin_volumes_Å3": {"Ca": 14.4, "Hg": 23.3, "I": 50.3}}, "structure": {"cell": {"a": 8.833, "c": 20.997}, "sites": [["Ca", "9d", 0.5, 0, 0.5], ["Hg", "3b", 0, 0, 0.5], ["I", "6c", 0, 0, 0.2516], ["I", "18h", 0.1629, 0.8371, 0.5844]], "relaxed_in": "r²SCAN+rVV10", "starting_structure": "a calculated one from the Alexandria database"}, "ground_state": {"method": "r²SCAN+rVV10", "program": "our DFT code", "energy_above_hull_meV_per_atom": 23, "magnetic_order": "none"}, "notes_on_the_results": {"notes": ["The remaining notes are on the crystal's structure and ground state.", "The crystal's relaxation began in space group C2/m with 12 atoms in the primitive cell, and ended within 0.03 Å of the higher symmetry of space group R-3m."]}, "run_times": {"this_property": ["Our DFT code, r²SCAN+rVV10 single point with Bader charges (12 atoms, 96 k-points): 19 s on 16 vCPUs (Intel Xeon)."]}}